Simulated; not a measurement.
{"formula": "MgPd3", "space_group": "Pm-3m", "property": "Bader charges", "method": {"name": "r²SCAN, with Bader's analysis of the density", "program": "our DFT code", "known_error": "In our tests on over 100 crystals, our DFT code's and VASP's mean charges of an element differed by 0.01 e in the median, and by about 0.3 e at most, in perchlorates, where our DFT code's match a calculation with all the electrons."}, "notes": ["A Bader charge is not an oxidation state: in a salt it's usually smaller, and in an alloy it also counts how the atoms share the space.", "Our own script averages the atoms' charges, and gives any maximum of the density on a bond between two like atoms of a non-metal or metalloid to those atoms.", "Electrons between the atoms, as in an electride, count as an atom's unless the density has a maximum there.", "The remaining notes are on the crystal's structure and ground state.", "A real form can lie above another if it is made at high pressure or temperature. DFT can also misrank two forms, as r²SCAN puts rutile above anatase, and hcp Co above bcc."], "caution": "The crystal's structure or ground state is in some doubt; see the notes after the results.", "values": {"mean_charges_e": {"Mg": 1.62, "Pd": -0.54}, "mean_basin_volumes_Å3": {"Mg": 5.3, "Pd": 18.5}}, "structure": {"cell": {"a": 3.931}, "sites": [["Mg", "1a", 0, 0, 0], ["Pd", "3c", 0, 0.5, 0.5]], "relaxed_in": "r²SCAN", "starting_structure": "a calculated one from the Materials Project"}, "ground_state": {"method": "r²SCAN", "program": "our DFT code", "energy_above_hull_meV_per_atom": 8, "magnetic_order": "none"}, "notes_on_the_results": {"notes": ["The remaining notes are on the crystal's structure and ground state.", "The crystal lies 8 meV per atom above another structure of this formula, one from the Materials Project in space group I4/mmm."]}, "run_times": {"this_property": ["Our DFT code, r²SCAN single point with Bader charges (4 atoms, 3,456 k-points): 8 s on 4 vCPUs (AMD EPYC)."]}}